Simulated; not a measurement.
{"formula": "Cd2TcI8", "space_group": "C2/m", "property": "orbital make-up of the electronic states", "method": {"name": "r²SCAN+rVV10, with Löwdin's projections of the states", "program": "our DFT code", "known_error": "In our tests on 61 crystals, our DFT code and VASP agreed within 0.05 eV on a centre and 1 point on a share nine times in ten, but another choice of orbitals often changes a share by 10 to 60% of itself, and typically moves a centre by 0.1 eV, or by 0.3 for an early metal's d and 0.7 for a metal's p."}, "notes": ["Our DFT code projects the states on free atoms' orbitals, made orthogonal by Löwdin's method, and our own script averages over energy, so counts and shares are approximate.", "A shell's centre is the mean energy of the middle 80% of its filled states, over all its element's atoms, and its marks are the means around their 10% and 90% points. Its count includes its share of the bonds, so a formally empty shell has one too.", "In our tests against measurement (in arXiv:1505.05245 and arXiv:2007.11150), r²SCAN put the d states of Zn and Cd 1.6 to 3.2 eV too high.", "Energies are from the valence-band top, and states are counted down to −12 eV, or −17 for Cd 4d and I 5p. A shell may have gaps between its marks, so its centre is a mean and needn't be a level. Weight in a distant band can pull a mark far out, and the centre too.", "The shares of the highest filled and the lowest empty state are means over any states that are degenerate with them. Those within 0.3 eV can differ, since a flatter band nearby can outweigh that state.", "The rest of the states lies in shells that aren't named, such as most elements' outer s, or in no orbital, as between the atoms. Most metals' empty p shells aren't projected on, so their neighbours' counts and shares take in part of that weight.", "These states are calculated without spin–orbit coupling, which would split I 5p.", "The remaining notes are on the crystal's structure and ground state.", "Without a U, the gap in r²SCAN+rVV10 of a compound with moments on an open d shell can be several times too narrow.", "With spin–orbit coupling a gap in r²SCAN+rVV10 is usually too narrow, so it needn't be nearer the real one than the gap without.", "r²SCAN+rVV10 can choose the wrong magnetic order, or give one to a crystal that really has none."], "caution": "The crystal's structure or ground state is in some doubt; see the notes after the results.", "values": {"filled_shells": {"Cd 4d": {"electrons_per_atom": 10.0, "centre_eV": -8.12, "lower_mark_eV": -8.2, "upper_mark_eV": -8.1}, "Tc 4d": {"electrons_per_atom": 5.5, "centre_eV": -3.02, "lower_mark_eV": -4.1, "upper_mark_eV": -1.1}, "I 5p": {"electrons_per_atom": 5.3, "centre_eV": -1.87, "lower_mark_eV": -3.9, "upper_mark_eV": -0.4}}, "shares_within_0.3_eV_of_the_valence_band_top_percent": {"I 5p": 96, "Tc 4d": 2, "the rest": 1}, "shares_within_0.3_eV_of_the_conduction_band_bottom_percent": {"Tc 4d": 76, "I 5p": 19, "the rest": 5}, "shares_of_the_highest_filled_state_percent": {"I 5p": 99, "the rest": 1}, "shares_of_the_lowest_empty_state_percent": {"Tc 4d": 78, "I 5p": 14, "the rest": 8}}, "structure": {"cell": {"a": 15.019, "b": 8.041, "c": 7.095, "beta": 91.81}, "sites": [["Cd", "4i", 0.1623, 0, 0.4511], ["Tc", "2a", 0, 0, 0], ["I", "4i", 0.1667, 0, 0.8461], ["I", "4i", 0.3331, 0, 0.3412], ["I", "8j", 0.0591, 0.2441, 0.2431]], "relaxed_in": "r²SCAN+rVV10", "starting_structure": "a calculated one from the Alexandria database"}, "ground_state": {"method": "r²SCAN+rVV10", "program": "our DFT code", "energy_above_hull_meV_per_atom": 75, "magnetic_order": "antiferromagnetic"}, "notes_on_the_results": {"notes": ["The remaining notes are on the crystal's structure and ground state.", "The ground state's band edges weren't searched for again with spin–orbit coupling, so its gap with that may be too wide."]}, "run_times": {"this_property": ["Our DFT code, r²SCAN+rVV10 single point with density of states (22 atoms, 36 k-points, 288-point k-mesh for the density of states, spin-polarised): 3.0 min on 16 vCPUs (AMD EPYC)."]}}